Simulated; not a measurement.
{"formula": "ZrSe2S", "space_group": "P2_1/m", "property": "Bader charges", "method": {"name": "r²SCAN+rVV10, with Bader's analysis of the density", "program": "our DFT code", "known_error": "In our tests on over 100 crystals, our DFT code's and VASP's mean charges of an element differed by 0.01 e in the median, and by about 0.3 e at most, in perchlorates, where our DFT code's match a calculation with all the electrons."}, "notes": ["Sites are numbered by element in the order of the structure's list, and are given only where an element's atoms differ by 0.05 e or more.", "A Bader charge is not an oxidation state: in a salt it's usually smaller, and in an alloy it also counts how the atoms share the space.", "Our own script averages the atoms' charges, and gives any maximum of the density on a bond between two like atoms of a non-metal or metalloid to those atoms."], "caution": "The crystal's structure or ground state is in some doubt; see the notes after the results.", "structure": {"cell": {"a": 5.348, "b": 3.731, "c": 9.308, "beta": 97.83}, "sites": [["Zr", "2e", 0.2093, 0.25, 0.3384], ["Se", "2e", 0.6317, 0.25, 0.8476], ["Se", "2e", 0.7345, 0.25, 0.4441], ["S", "2e", 0.0372, 0.25, 0.8178]], "relaxed_in": "r²SCAN+rVV10", "starting_structure": "a calculated one from the Open Quantum Materials Database"}, "values": {"mean_charges_e": {"Zr": 2.01, "Se": -0.67, "S": -0.66}, "charges_of_unlike_sites_e": {"Se1": -0.32, "Se2": -1.03}, "mean_basin_volumes_Å3": {"Zr": 12.9, "Se": 27.1, "S": 24.9}}, "ground_state": {"method": "r²SCAN+rVV10", "program": "our DFT code", "energy_above_hull_meV_per_atom": 40, "magnetic_order": "none"}, "notes_on_the_results": {"notes": ["The remaining notes are on the crystal's structure and ground state.", "The crystal lies 40 meV per atom above another structure of this formula, one from OQMD in space group P2_1/m too but with its atoms arranged differently.", "At its size, the gap in r²SCAN+rVV10 is typically 20 to 40% too narrow, by our tests, and can be under half the real one."]}, "run_times": {"this_property": ["Our DFT code, r²SCAN+rVV10 single point with Bader charges (8 atoms, 210 k-points): 23 s on 4 vCPUs (AMD EPYC)."]}}